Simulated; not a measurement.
{"formula": "CaMgSi2O6", "space_group": "C2/c", "property": "point defect", "of": {"defect": "Mg on Ca's site"}, "method": {"name": "HSE06 supercell at one k-point, with the atoms held where r²SCAN left them after a search in PBEsol, and corrected for its size", "program": "VASP 6.6.1, with our DFT code for the band gap and the permittivities, and pydefect 0.10.1 for the correction", "known_error": "This sort of defect wasn't checked systematically, but donors' levels deeper than 0.1 eV were 0.3 eV from measured ones on average, and anion vacancies' 0.5 eV."}, "notes": ["Charges from +2 to −2 were calculated, in a supercell of 80 atoms whose images lie 9.8 Å apart. There, at one mean-value k-point, away from Γ, VASP relaxed 18 defect structures with PBEsol, and then, with r²SCAN, the best at each charge that the defect held. A relaxation stops, often at its first step in the second functional, once it is predicted to gain under 4 meV more in the first or 8 meV in the second, and that gain is counted. One that runs out of steps may have up to 50 meV left. The size correction (after Kumagai and Oba) uses a static permittivity of 7.3 to 9.5 by axis.", "An electron that might trap itself beside it wasn't sought.", "The remaining notes are on the crystal's structure and ground state.", "The gap in r²SCAN is typically 20 to 30% too narrow, by our tests."], "caution": "Some of these results are doubtful; see the notes after them.", "structure": {"cell": {"a": 9.759, "b": 8.907, "c": 5.26, "beta": 105.98}, "sites": [["Ca", "4e", 0, 0.1993, 0.25], ["Mg", "4e", 0, 0.5913, 0.25], ["Si", "8f", 0.2136, 0.0935, 0.7691], ["O", "8f", 0.1157, 0.4123, 0.1425], ["O", "8f", 0.1382, 0.2505, 0.6798], ["O", "8f", 0.1494, 0.0174, 0.0028]], "relaxed_in": "r²SCAN", "starting_structure": "a measured one from the Crystallography Open Database"}, "values": {"stable_charges": null, "transition_levels": null}, "ground_state": {"method": "r²SCAN", "program": "our DFT code", "energy_above_hull_meV_per_atom": 0, "magnetic_order": "none"}, "notes_on_the_results": {"notes": ["VASP then ran HSE06 on two of the defect's structures and on the perfect cell, with the atoms held. Those are the states that were stable in r²SCAN or might become so, and the hybrid hasn't tested any other charge. The valence-band top is the perfect cell's highest level, moved by r²SCAN's step from its k-point to the true top, and the gap of 7.0 eV is HSE06's by our DFT code.", "Its levels in HSE06 aren't settled, since the study in r²SCAN, with self-interaction taken out, traps a hole on it, and the hybrid binds it less than that study does, and by under 0.6 eV if at all, on a structure from that study.", "Counting from the valence-band top, the study from r²SCAN's energies, in the same gap, has (+1/0) at 0.99 eV. That study's energy at a charge of +1 isn't plain r²SCAN's, whose self-interaction tends to spread a carrier. The trapped hole's energy is taken from its orbital, as calculated in the same structure without that carrier. Not all of that study's levels are settled.", "These further numbers aren't settled. By HSE06's own states, at +1 and 0, (+1/0) lies 0.14 eV above the valence-band top.", "The remaining notes are on the crystal's structure and ground state.", "Learned potentials relaxed some other structures of this formula and put them higher, and DFT didn't calculate them, so one may still be lower."]}, "run_times": {"this_property": ["Our DFT code, r²SCAN single point (20 atoms, 45 k-points): 6 s on 4 vCPUs (AMD EPYC).", "Our DFT code, HSE06 single point (20 atoms, 30 k-points): 35 s on 16 vCPUs (AMD EPYC).", "Our DFT code, r²SCAN single point with band energies (20 atoms, 90 k-points, bands at 4 k-points): 21 s on 4 vCPUs (AMD EPYC).", "Our DFT code, r²SCAN DFPT Γ-point phonons, permittivity and Born charges with their ground state (20 atoms, 45 k-points, further k-points of its own for the field's response): 82 s on 16 vCPUs (Intel Xeon).", "pydefect, finite-size charge corrections, 24 runs: 2 to 6 s each on 4 vCPUs (AMD EPYC), summing to 76 s.", "Its runs, timed or not, include those on the perfect crystal, and the semilocal search for the defect's structures."]}}